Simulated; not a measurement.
{"formula": "Sr2SeS", "space_group": "P4/mmm", "property": "relaxed structure and formation energy", "method": {"name": "r²SCAN+rVV10", "program": "dft", "known_error": "On compounds with a large volume per atom in our tests, it missed measured formation enthalpies by 0.06 eV per atom and volumes by 1.7% on average. Its competing phases and elements may have used one too. Put on one zero, their energies agreed within 0.13 meV per atom in nine of ten, but about one magnetic run in fifty ended in another state."}, "notes": ["A learned potential took the relaxation's first steps, and DFT finished it. No distortion of lower symmetry was looked for, except any that an order of spins or orbitals brings, so the crystal may be unstable against one.", "The hull is built from a list of measured and predicted phases of these elements, in the same method. Most of those were relaxed by a learned potential and then loosely by DFT, which in a few left the potential's cell as it was.", "A label such as Sr1 counts that element's sites, in the structure's order.", "The formation energy is relative to fcc Sr (ferromagnetic in r²SCAN+rVV10, unlike the real metal; the moments lower that metal by about 8 meV per Sr atom), trigonal Se and orthorhombic S₈.", "The gap in r²SCAN+rVV10 is typically 20 to 30% too narrow, by our tests."], "values": {"formation_energy_eV_per_atom": -2.424, "energy_above_hull_meV_per_atom": 14, "cohesive_energy_eV_per_atom": 4.84, "band_gap_eV": 2.7, "gap_is_direct": true, "least_direct_gap_eV": 2.7, "density_g_per_cm3": 4.12, "volume_Å3_per_atom": 28.84, "magnetic_order": "none", "dimensions_of_bonding": 3, "is_polar": false, "nearest_neighbours_Å": {"Sr–S": 3.07, "Sr–Se": 3.07}, "neighbours": {"Sr1": "2 Se at 3.07 Å and 4 S at 3.07 Å [SrSe₂S₄ octahedron]", "Sr2": "2 S at 3.07 Å and 4 Se at 3.07 Å [SrS₂Se₄ octahedron]", "Se": "6 Sr at 3.07 Å", "S": "6 Sr at 3.07 Å"}, "lowest_mixture_of_other_formulas": [{"formula": "SrS", "space_group": "Fm-3m", "share_of_atoms": 0.5, "formation_energy_eV_per_atom": -2.489, "structure_is_from": "the Materials Project"}, {"formula": "SrSe", "space_group": "Fm-3m", "share_of_atoms": 0.5, "formation_energy_eV_per_atom": -2.388, "structure_is_from": "the Materials Project"}], "energy_above_that_mixture_meV_per_atom": 14}, "structure": {"cell": {"a": 4.337, "c": 6.133}, "sites": [["Sr", "1a", 0, 0, 0], ["Sr", "1d", 0.5, 0.5, 0.5], ["Se", "1b", 0, 0, 0.5], ["S", "1c", 0.5, 0.5, 0]], "relaxed_in": "r²SCAN+rVV10", "before_relaxation": {"source": "a calculated one from the Open Quantum Materials Database", "space_group": "P4/mmm", "cell": {"a": 4.368, "c": 6.177}, "sites": [["Sr", "1a", 0, 0, 0], ["Sr", "1d", 0.5, 0.5, 0.5], ["Se", "1b", 0, 0, 0.5], ["S", "1c", 0.5, 0.5, 0]]}}, "notes_on_the_results": {"notes": ["Through its 2 Se and 4 S, Sr1 shares edges with 12 Sr, and corners with 6 Sr (Sr–Se/S–Sr 180°). Through its 4 Se and 2 S, Sr2 shares edges with 12 Sr, and corners with 6 Sr (Sr–S/Se–Sr 180°).", "Another structure of this formula, one from the Materials Project in space group R-3m, lies 8 meV per atom below the crystal. That structure has a formation energy of −2.433 eV per atom and 28.8 Å³ per atom, and is listed with 4 atoms in its primitive cell. On its own mesh of k-points, that structure's gap is 2.6 eV in r²SCAN+rVV10.", "No moments survive from a start with parallel spins.", "The band gap is direct, at Γ."]}, "run_times": {"relaxation_and_ground_state": ["The learned potential PET-MAD, first guess at the structure, which DFT may not use (4 atoms): 15 s on 4 vCPUs (AMD EPYC).", "r²SCAN+rVV10 single point, 2 runs (4 atoms): 7 s (72 k-points, spin-polarised) and 8 s (360 k-points) on 4 vCPUs (AMD EPYC).", "r²SCAN+rVV10 relaxation (4 atoms, 72 k-points, 4 steps): 8 s on 4 vCPUs (AMD EPYC).", "r²SCAN+rVV10 single point with band energies, 2 runs (4 atoms, 72 k-points): 7 s (bands at 13 k-points) and 10 s (bands at 78 k-points) on 4 vCPUs (AMD EPYC).", "Together these used 3.7 vCPU-minutes."]}}